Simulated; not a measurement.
{"material": "amorphous Ge₅S₅₀Te₄₅", "nominal_atomic_percent": {"Ge": 5.0, "S": 50.0, "Te": 45.0}, "how_its_cells_were_made": "A learned potential (a NEP) cooled 6 melts of about 100 atoms (starting temperature 1200 K) at 0.7 K/ps, under 0.3 GPa, and another, PET-MAD, annealed them. VASP, in r²SCAN+rVV10 without spin, then relaxed each glass's atoms and volume at 0 K. The melts were cooled under a load, which was chosen to bring six trial glasses near their measured densities. So fast a quench leaves more disorder than a real glass has, and the composition may really crystallise or unmix.", "cell": "Number 4 of 5. One cell's values scatter about the glass's.", "atoms_in_the_cell": {"Ge": 5, "S": 50, "Te": 45}, "structure": {"method": "A learned potential's quench, last relaxed in r²SCAN+rVV10 by our DFT code.", "cubic_cell_side_angstrom": 14.47, "positions_angstrom": {"Ge": [[12.22, 1.6, 8.56], [11.35, 2.42, 11.71], [5.02, 0.59, 10.98], [12.23, 12.78, 7.18], [12.42, 5.0, 9.65]], "S": [[11.64, 11.89, 9.2], [12.93, 5.37, 14.23], [8.67, 12.42, 6.99], [14.36, 0.57, 12.7], [4.05, 7.78, 10.55], [2.11, 2.0, 0.79], [3.05, 14.41, 3.25], [7.2, 11.92, 8.32], [3.09, 1.89, 8.55], [9.36, 3.14, 11.04], [8.66, 9.28, 1.83], [7.61, 10.83, 0.94], [8.78, 0.01, 1.02], [5.52, 9.08, 10.05], [6.3, 14.18, 12.59], [6.14, 14.15, 5.25], [14.45, 1.52, 8.73], [7.04, 4.6, 3.98], [10.51, 7.58, 4.98], [0.02, 12.93, 7.35], [1.06, 1.21, 5.61], [11.49, 0.43, 6.8], [4.56, 13.21, 9.81], [3.06, 1.25, 11.8], [14.26, 6.15, 9.06], [0.98, 7.6, 12.23], [10.91, 6.52, 10.15], [11.32, 1.96, 13.84], [7.32, 7.44, 6.59], [11.43, 0.59, 10.4], [13.74, 8.14, 4.0], [4.42, 9.02, 4.58], [13.11, 3.74, 11.33], [7.15, 4.43, 7.69], [10.74, 10.12, 8.67], [14.34, 6.2, 0.95], [10.96, 10.62, 14.28], [11.58, 3.66, 8.02], [1.6, 9.81, 8.24], [4.3, 6.62, 2.2], [11.04, 7.31, 6.93], [6.32, 2.11, 9.98], [6.63, 12.84, 3.75], [7.39, 8.18, 10.15], [0.1, 13.97, 9.14], [14.42, 7.53, 5.82], [3.22, 10.78, 7.44], [7.42, 8.54, 3.27], [8.03, 11.75, 10.2], [1.14, 0.6, 3.69]], "Te": [[3.65, 6.15, 8.6], [5.74, 9.75, 14.22], [12.8, 8.91, 7.51], [10.75, 3.67, 2.62], [12.7, 9.11, 0.71], [1.29, 3.66, 5.83], [6.52, 13.95, 1.54], [8.33, 13.87, 11.29], [11.03, 6.98, 14.31], [1.14, 9.19, 2.7], [3.4, 4.2, 1.52], [2.96, 7.11, 4.07], [8.52, 9.06, 5.45], [10.21, 13.0, 3.46], [3.46, 14.14, 7.84], [8.5, 3.91, 5.79], [5.44, 2.57, 7.69], [12.27, 0.09, 2.58], [14.3, 9.65, 11.75], [5.09, 9.12, 6.88], [3.97, 4.15, 5.39], [12.46, 4.82, 4.49], [9.24, 5.42, 11.83], [2.77, 5.09, 13.43], [7.03, 5.28, 14.19], [1.7, 4.73, 9.79], [0.77, 11.36, 4.46], [9.49, 6.03, 2.0], [8.08, 2.59, 0.6], [13.88, 12.71, 1.26], [12.95, 13.11, 13.18], [8.21, 0.29, 6.39], [5.21, 4.34, 12.31], [11.64, 11.28, 5.13], [1.78, 10.98, 10.41], [3.82, 10.95, 1.47], [2.63, 8.21, 13.99], [0.38, 4.73, 3.03], [1.84, 10.98, 13.92], [3.24, 0.31, 14.05], [6.49, 2.37, 2.86], [13.77, 2.15, 14.41], [10.58, 10.15, 11.94], [3.22, 12.44, 4.75], [8.29, 8.52, 12.4]]}}, "density": {"method": "The volume that VASP's r²SCAN+rVV10 gave after the learned potential's quench.", "known_error": "It was about 4% under the measured density in 32 chalcogenide glasses and films.", "g_per_cm3": 4.22}, "thermal_conductivity": {"method": "Calculated by the harmonic theory of Allen and Feldman, in r²SCAN+rVV10 without spin, by our plane-wave PAW DFT code. That relaxed the cell's atoms again at its volume, to 0.003 eV/Å, and found its force constants by perturbation theory, at 300 eV and Γ. They were interpolated to 4×4×4 wavevectors, with the long-ranged forces of the Born charges. A mode's diffusivity sums its couplings to the others by the heat flux, and we gave that sum's delta function a Gaussian's standard deviation of 0.4 meV, which is four spacings of the lower half of the modes. The modes have Bose–Einstein statistics, and the structure is frozen at every temperature. Anharmonicity, the long free paths of sound waves, any electrons' heat and a film's interfaces are left out.", "known_error": "It usually reads low, and it failed its check on changes. For about 35 chalcogenide glasses and films at room temperature, it gave a median of about 0.75 of the measured value, and 0.6 to 1.15 for eight in ten. Most bulk selenides read about 0.7, as did Ge₂Sb₂Te₅, the best-measured film, while one laboratory's films and two Te-rich glasses mostly read high. It followed the changes among bulk Ge–Ga–Se glasses, but among like tellurides it did worse than assuming none. Other temperatures are unchecked, and many such glasses soften or crystallise below 600 K.", "at_300_k_w_per_m_k": 0.144, "along_x_y_and_z_at_300_k_w_per_m_k": [0.156, 0.132, 0.145], "by_temperature_w_per_m_k": {"100 K": 0.133, "150 K": 0.139, "200 K": 0.142, "250 K": 0.143, "300 K": 0.144, "400 K": 0.145, "500 K": 0.145, "600 K": 0.145}}, "dielectric_response": {"method": "Perturbation theory in r²SCAN+rVV10 by our DFT code, on one shifted k-point, with the ions' part from the harmonic modes at Γ. One soft mode can dominate that part in a cell.", "known_error": "These weren't checked against measurements, and defect levels in a quenched cell's gap can inflate them. In 99 chalcogenide cells the electronic constant was a median 6% above that of a method in VASP, and the static one 9%. In this cell, the program warned that the k-points may be too few for this response.", "electronic_dielectric_constant": 11.5, "static_dielectric_constant": 19.3, "mean_born_charges_e": {"Ge": 2.95, "S": -1.01, "Te": 0.8}}, "notes_on_the_results": {"remarks": ["One melt gave no relaxation. The relaxation stalled."]}, "run_times": ["r²SCAN+rVV10 relaxation, perturbation theory with a field and Allen–Feldman sums in our DFT code (100 atoms): 944 s on 16 vCPUs (AMD EPYC)."]}